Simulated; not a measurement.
{"formula": "ZrZn16", "space_group": "Cmcm", "property": "plasma frequency and Fermi velocity", "method": {"name": "r²SCAN", "program": "The DFT code and BoltzTraP2 26.3.1", "known_error": "In our tests on 28 metals, its plasma frequencies missed the measured ones by 13% in the median and were mostly too high, most of all in the magnets Fe and FeSn, at 1.7 and 2.6 times the measured."}, "notes": ["BoltzTraP2 interpolated the bands from 3453 irreducible k-points. The sums over the Fermi surface are at 300 K, without spin–orbit coupling. The plasma frequency is Drude's, unscreened. All electrons are taken to have one mean free path λ, which isn't calculated. Correlations that make electrons heavier are left out."], "values": {"plasma_frequency_eV": 3.81, "rms_fermi_velocity_1e5_m_per_s": 6.01, "resistivity_times_mean_free_path_1e-16_ohm_m2": 21.8, "lowest_plasma_frequency_eV": 3.32, "highest_plasma_frequency_eV": 4.22, "resistivity_times_mean_free_path_along_best_axis_1e-16_ohm_m2": 17.9, "resistivity_times_mean_free_path_along_worst_axis_1e-16_ohm_m2": 29.2}, "structure": {"cell": {"a": 7.622, "b": 11.396, "c": 11.681}, "sites": [["Zr", "4c", 0, 0.0468, 0.25], ["Zn", "4a", 0, 0, 0], ["Zn", "4c", 0, 0.2924, 0.25], ["Zn", "8f", 0, 0.1778, 0.6385], ["Zn", "8f", 0, 0.3788, 0.5314], ["Zn", "8g", 0.163, 0.646, 0.25], ["Zn", "16h", 0.1692, 0.1864, 0.0686], ["Zn", "16h", 0.1982, 0.4475, 0.1343]], "relaxed_in": "r²SCAN", "starting_structure": "a calculated one from the Materials Project"}, "ground_state": {"method": "r²SCAN", "program": "dft", "energy_above_hull_meV_per_atom": 22, "magnetic_order": "none"}, "notes_on_the_results": {"notes": ["The plasma frequency is 4.22 eV along a, 3.83 along c and 3.32 along b, with a root mean square of 3.81. On their own k-mesh, these sums have 0.23 states per eV and atom at the Fermi level.", "The resistivity times λ is 17.9 × 10⁻¹⁶ Ω m² along a, 21.0 along c and 29.2 along b, with a harmonic mean of 21.8."]}, "run_times": {"this_property": ["r²SCAN single point with band energies, 13 runs (34 atoms, 96 k-points): from 12 s (bands at 32 k-points) to 7.8 min (bands at 1,278 k-points) on 16 vCPUs, summing to 39 min.", "BoltzTraP2, band interpolation and Boltzmann transport, 5 runs (34 atoms): from 3 s (7 bands, 32 irreducible k-points) to 11 s (8 bands, 1,278 irreducible k-points) on 4 vCPUs, summing to 25 s.", "BoltzTraP2, band interpolation and Boltzmann transport (34 atoms, 8 bands, 3,453 irreducible k-points): 44 s on 32 vCPUs (Intel Xeon).", "Together these used 11 vCPU-hours."]}}